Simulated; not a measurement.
{"property": "how strain changes a hop's barrier", "host": "wurtzite BeO", "formula": "BeO", "defect": "an interstitial Na", "symbol": "Na_i", "method": "Plane-wave PAW DFT in our DFT code, in a supercell of 224 sites with one k-point away from Γ, Gaussian smearing of 0.01 eV and no symmetry, at 0 K and without vibrations, dispersion or spin–orbit coupling. The starts are the lowest form and the highest saddle of the lowest path for long-range travel that a search with elastic bands had found in r²SCAN, without strain and with an older build. r²SCAN relaxed the atoms to 0.005 eV/Å without strain, and to 0.01 at each strain of the series. The saddle, to twice those forces, came from a minimum-mode search that tested its curvature and order once but not its ends, and was mostly followed by relaxations across that mode and our own Newton steps along it. HSE06 and PBEsol each moved the atoms again, without strain. Each method has its own lattice and elastic constants, and its cutoff's middle is 570 eV in r²SCAN, 510 eV in HSE06 and 510 eV in PBEsol. Each relaxed cell was searched for lower electronic states. A strained one starts from the unstrained structure and magnetic order, so another form may come lower under strain. Dipoles come from the stress less the perfect supercell's, averaged over the defect's own symmetry. Charged formation energies have Kumagai and Oba's correction, with r²SCAN's static permittivity and its slope in the strain. Their dipoles take the band edge's own slope, in place of the program's estimated offset. A barrier is a plain difference of energies.", "known_error": "This kind missed its check against measurements. The main methods missed five measured migration volumes, all small, by 93% of their mean size on average. Only one was in a host with a gap, germanium, where r²SCAN has the right sign but over twice the size. No saddle's anisotropy was checked. A migration volume can depend on the supercell's size, mostly in oxides and Ge. In r²SCAN a larger supercell changed 13 of 77 migration volumes by over 10% and 0.5 Å³, with a median of 19% among those. Ten of them were among the 32 in oxides, and two among the five in Ge.", "definitions": "Strain and stress are positive in tension. The conventional cell's a lies along x and its b in the plane of x and y, and tensors are listed as xx, yy, zz, yz, xz and xy. The elastic dipole is minus the formation energy's slope in the strain, with the atoms' chemical potentials fixed. The relaxation volume is that energy's slope in the pressure, where 1 Å³ is 6.24 meV/GPa. It's the crystal's change of volume at a fixed number of sites. An atom's listed neighbours are only its nearest, and may leave out bonds that are over about a tenth longer. A charged defect's values depend on where its electrons go, and have the Fermi level tied to the valence band's top unless they name the conduction band. Where a strain splits either edge, dipoles and slopes take its mean. The barrier is the saddle's energy over the lowest form's, which needn't lie beside it, and leaves out the defect's formation. The migration dipole is the saddle's less the mean over the lowest form's orientations, and a positive migration volume means that pressure raises the barrier. Under biaxial strain the crystal is a film on the named plane with a free face, and under uniaxial stress a bar along the named direction with free sides, both by linear elasticity. Slopes are for the printed orientation under each equivalent plane or direction. The series takes at each sign the one that lowers the energy most, as if the defect could turn, and does so for the form and the saddle separately, so it gives the easiest copy of this hop, which needn't be enough for long-range travel. The barrier's slopes hold only while a strain splits the lowest form's orientations by less than kT.", "notes": ["This charge needn't be the stable one at a given Fermi level.", "Without strain, one such path runs only within one plane, or any equivalent one, and the search found none as low that spreads further."], "host_crystal": {"space_group": "P6_3mc", "a_b_c_Å": {"r²SCAN": [2.691, 2.691, 4.371], "HSE06": [2.684, 2.684, 4.357], "PBEsol": [2.692, 2.692, 4.371]}, "volume_per_atom_Å3": {"r²SCAN": 6.85, "HSE06": 6.8, "PBEsol": 6.86}, "bulk_modulus_GPa": {"r²SCAN": 225, "HSE06": 228, "PBEsol": 217}, "elastic_constants_in_r²SCAN_GPa": {"C11": 462, "C12": 125, "C13": 87, "C33": 501, "C44": 149, "C66": 168}, "band_gap_eV": {"r²SCAN": 8.56, "HSE06": 9.65, "PBEsol": 7.52}, "gap_under_pressure_meV_per_GPa": {"r²SCAN": 49.3, "HSE06": 50.0, "PBEsol": 48.1}}, "lowest_form": {"charge": 1, "net_spin_μB": 0, "structure_in_r²SCAN": {"point_group_within_0.1_Å": "m", "in_words": "One Na lies between the sites, with 5 O at 1.89 to 2.03 Å, 5 Be at 2.07 to 2.24 Å, 1 O at 2.26 Å and 1 Be at 2.48 Å. One Be lies between the sites, with 4 O at 1.55 to 1.68 Å, 1 Be at 2.09 Å and 1 Na at 2.10 Å. A site of Be, which in the perfect crystal has 4 neighbours at a mean 1.65 Å, is empty, with 3 O at 1.70 to 1.75 Å and 1 O at 2.07 Å from its middle. The host's other largest moves are O by 0.42 Å.", "nearest_atoms_Å": ["Be 0.00 -0.45 -0.89", "Na 0.00 0.83 0.78", "O 0.00 -1.96 -0.52", "O 0.00 -0.39 -2.54", "O -1.41 0.41 -0.58", "O 1.40 0.41 -0.58", "O 0.00 -0.44 2.17", "O 1.38 1.96 1.75", "O -1.38 1.96 1.75", "Be 1.47 2.07 0.03", "Be -1.47 2.07 0.03", "Be 0.00 -2.09 -2.18", "Be 1.39 0.32 2.46", "Be -1.39 0.32 2.46", "O 0.00 2.72 -0.44", "Be 0.00 2.77 2.33"]}, "Bader_charges_and_volumes_in_r²SCAN": "Na +0.80 e and 5.0 Å³; Be +1.75 e and 1.3 Å³; the perfect host's Be +1.76 e and 1.4 Å³; the perfect host's O -1.76 e and 12.3 Å³", "elastic_dipole_eV": {"r²SCAN": [15.4, 15.2, 29.4, -1.6, 0.0, 0.0], "HSE06": [15.6, 15.4, 29.7, -1.7, 0.0, 0.0], "PBEsol": [15.0, 14.7, 29.1, -1.6, 0.0, 0.0]}, "relaxation_volume_Å3": {"r²SCAN": 14.3, "HSE06": 14.2, "PBEsol": 14.4}, "relaxation_volume_with_the_Fermi_level_at_the_conduction_band_Å3": {"r²SCAN": 22.2, "HSE06": 22.2, "PBEsol": 22.1}}, "saddle": {"charge": 1, "net_spin_μB": 0, "structure_in_r²SCAN": {"point_group_within_0.1_Å": "3m", "in_words": "One Na has 1 O at 1.82 Å, 1 Be at 1.87 Å, 3 O at 2.07 to 2.10 Å and 3 Be at 2.38 to 2.42 Å, and lies 0.66 Å from a site of Be, which in the perfect crystal has 4 neighbours at a mean 1.65 Å. One Be lies between the sites, with 4 O at 1.53 to 1.65 Å, 1 Na at 1.87 Å and 3 Be at 2.07 to 2.08 Å. One O lies between the sites, with 3 Be at 1.62 to 1.63 Å, 1 Be at 1.78 Å and 1 Na at 1.82 Å. A site of O, which in the perfect crystal has 4 neighbours at a mean 1.65 Å, is empty, with 1 Na at 0.99 Å and 3 Be at 1.80 Å from its middle.", "nearest_atoms_Å": ["Be -0.01 -0.01 -2.10", "Na 0.02 0.02 -0.23", "O -0.01 -0.01 1.58", "O -0.01 0.00 -3.63", "Be -1.41 -0.82 1.52", "Be 1.40 -0.82 1.53", "Be -0.01 1.62 1.53", "O -1.36 -0.79 -1.60", "O 0.00 1.57 -1.61", "O 1.35 -0.79 -1.60", "Be -0.01 -0.01 3.36", "Be -1.51 -0.88 -3.23", "Be -0.01 1.74 -3.23", "Be 1.51 -0.88 -3.23"]}, "Bader_charges_and_volumes_in_r²SCAN": "Na +0.83 e and 5.9 Å³; Be +1.74 e and 1.2 Å³; O -1.73 e and 11.1 Å³", "elastic_dipole_eV": {"r²SCAN": [11.8, 11.8, 37.5, 0.0, 0.0, 0.0], "HSE06": [12.0, 12.0, 37.4, 0.0, 0.0, 0.0], "PBEsol": [11.5, 11.5, 36.4, 0.0, 0.0, 0.0]}, "relaxation_volume_Å3": {"r²SCAN": 14.5, "HSE06": 14.4, "PBEsol": 14.6}, "relaxation_volume_with_the_Fermi_level_at_the_conduction_band_Å3": {"r²SCAN": 22.4, "HSE06": 22.4, "PBEsol": 22.3}}, "hop": {"largest_moves_between_its_ends": "Na by (-1.0, -1.8, 0.0) Å", "barrier_eV": {"r²SCAN": 0.6, "HSE06": 0.55, "PBEsol": 0.47}, "migration_dipole_eV": {"r²SCAN": [-3.5, -3.5, 8.0, 0.0, 0.0, 0.0], "HSE06": [-3.5, -3.5, 7.7, 0.0, 0.0, 0.0], "PBEsol": [-3.3, -3.3, 7.3, 0.0, 0.0, 0.0]}, "migration_volume_Å3": {"r²SCAN": 0.2, "HSE06": 0.2, "PBEsol": 0.1}, "slopes_of_the_barrier": {"meV_per_%_of_biaxial_strain": {"(0 0 1)": {"r²SCAN": 98, "HSE06": 97, "PBEsol": 94}}, "meV_per_%_of_strain_under_uniaxial_stress": {"[1 0 0], [1 1 0], [0 1 0]": {"r²SCAN": 37, "HSE06": 36, "PBEsol": 35}}}, "classical_rates_with_an_assumed_prefactor_of_1e13_per_s": {"at_400_°C": {"log10_of_hops_per_s": {"r²SCAN": 8.5, "HSE06": 8.9, "PBEsol": 9.5}, "factor_at_1_GPa_of_pressure": {"r²SCAN": 0.97, "HSE06": 0.98, "PBEsol": 0.98}, "range_of_the_methods_in_decades": 1.0}}}, "agreement_of_the_methods": "Each of the defect's volumes and slopes has 3 methods. Of the 6 that aren't close to zero, they agree on every sign, and their range is a median 1% of the largest size. A repeat with r²SCAN in VASP gave no value of the migration volume. Its relaxation didn't finish.", "series_in_r²SCAN": {"hydrostatic_pressure": {"volume_change_%": [-1.5, 0.0, 1.5], "pressure_GPa": [3.47, 0.0, -3.27], "lowest_form": {"mean_distance_from_Na_to_its_5_nearest_O_Å": [1.979, 1.988, 1.998]}, "saddle": {"mean_distance_from_Na_to_its_1_nearest_O_Å": [1.812, 1.819, 1.827]}, "barrier_eV": [0.607, 0.602, 0.597]}, "biaxial_strain_on_(0 0 1)": {"strain_%": [-2.0, -1.0, 0.0, 1.0, 2.0], "stress_GPa": [-12.19, -5.82, 0.0, 5.32, 10.16], "volume_change_per_unit_strain": 1.65, "lowest_form": {"mean_distance_from_Na_to_its_5_nearest_O_Å": [1.978, 1.982, 1.988, 1.996, 2.004]}, "saddle": {"mean_distance_from_Na_to_its_1_nearest_O_Å": [1.812, 1.815, 1.819, 1.823, 1.828]}, "barrier_eV": [0.402, 0.503, 0.602, 0.698, 0.79]}, "uniaxial_stress_along_[1 0 0]_unless_another_is_named": {"strain_%": [-1.0, 0.0, 1.0], "stress_GPa": [-4.33, 0.0, 4.08], "volume_change_per_unit_strain": 0.62, "lowest_form": {"direction": ["[1 1 0]", null, "[1 0 0]"], "mean_distance_from_Na_to_its_5_nearest_O_Å": [1.987, 1.988, 1.993]}, "saddle": {"mean_distance_from_Na_to_its_1_nearest_O_Å": [1.818, 1.819, 1.821]}, "barrier_eV": [0.562, 0.602, 0.638]}}, "run_times": ["r²SCAN relaxation and search for lower states of the perfect supercell, in our DFT code (224 atoms): 176 s on 8 vCPUs (AMD EPYC).", "r²SCAN relaxation and search for lower states, in our DFT code (225 atoms): 391 s on 8 vCPUs (Intel Xeon).", "r²SCAN relaxations and searches for lower states under strain of the perfect supercell, in our DFT code, 4 runs (224 atoms): 253 to 613 s each on 8 vCPUs (AMD EPYC).", "r²SCAN relaxations and searches for lower states under strain, in our DFT code (225 atoms): 2,536 s on 8 vCPUs (Intel Xeon).", "r²SCAN saddle search and search for lower states, in our DFT code (225 atoms): 1,855 s on 8 vCPUs (Intel Xeon).", "r²SCAN saddle searches and searches for lower states under strain, in our DFT code (225 atoms): 2,804 s on 8 vCPUs (Intel Xeon).", "HSE06 relaxation and search for lower states of the perfect supercell, in our DFT code (224 atoms): 24 s on one H200.", "HSE06 relaxation and search for lower states, in our DFT code (225 atoms): 23 s on one H100.", "HSE06 saddle search and search for lower states, in our DFT code (225 atoms): 26 s on one H100.", "PBEsol relaxation and search for lower states of the perfect supercell, in our DFT code (224 atoms): 72 s on 8 vCPUs (AMD EPYC).", "PBEsol relaxation and search for lower states, in our DFT code (225 atoms): 336 s on 8 vCPUs (Intel Xeon).", "PBEsol saddle search and search for lower states, in our DFT code (225 atoms): 207 s on 8 vCPUs (Intel Xeon)."]}